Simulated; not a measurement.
{"material": "rutile TiO₂ with 1 Al for Ti and 1 interstitial H in 8 formula units, in the lowest arrangement found, as a (110) film clamped to the lattice of MoO₂", "wanted": "its permittivity, soft modes and gap, as a capacitor's dielectric", "series": ["rutile TiO₂ with 1 Al for Ti in 8 formula units, made neutral, in the lowest arrangement found, as a (110) film clamped to the lattice of MoO₂: what makes it neutral changes", "rutile TiO₂ with 1 Al for Ti and 1 interstitial H in 8 formula units, in the lowest arrangement found, as a (110) film clamped to the lattice of an electrode: the electrode changes", "rutile TiO₂ with 1 Al for Ti and 1 interstitial H in 8 formula units, in the lowest arrangement found, as a (hkl) film clamped to the lattice of MoO₂: the film's plane changes"], "method": "Plane-wave PAW DFT in VASP 6.6.1 (a patched build, r10), at 0 K and without spin, in a neutral periodic cell, Ti₇AlHO₁₆. It has a cutoff of 600 eV, mostly the GW potentials, a correction for Pulay stress, and 16 k-points, moved a quarter of a step off Γ. The learned potential PET-MAD relaxed all 5 distinct arrangements of the added and missing atoms, and the film keeps the stress-free cell's. It then searched for distortions from 33 shaken starts, and PBEsol relaxed its lowest 3 minima and went on from the lowest. The arrangements had two searches, of which the second and longer favoured symmetric ones, and replaced the first only if PBEsol put it 3 meV per formula unit lower. Each functional relaxed the atoms and the lattice itself, and went on downhill wherever a vibration at Γ was unstable, alone or with a strain, whose stiffness was taken from the learned potential. So only distortions with this cell's period were tried. The film is a bulk cell with no surfaces, which can stretch and shear out of its plane. Its strain is counted from the stress-free cell's lattice in the same functional, with the shear that its dopants' order gives it, and is positive in tension. The electrode gives only its lattice, which is relaxed in that functional without spin, in a cell that lets its Mo atoms pair. The misfit is between the two crystals' lattices, each averaged to its ideal phase's symmetry. Force constants are by central differences: along all 72 directions in PBEsol, and along the soft and polar ones (12 in r²SCAN+rVV10 and 13 in the LDA) in the others, with PBEsol's between the rest. Optical permittivities and Born charges are by perturbation theory, which VASP doesn't have for meta-GGAs. So each permittivity that is labelled r²SCAN+rVV10 has that functional's structure and forces, but PBEsol's optical part and Born charges on that structure. For fields of 1 MV/cm, the atoms are relaxed at fixed strain under the field's forces on their zero-field Born charges, with the symmetry that the field leaves. Gaps are on a finer mesh through Γ. A hybrid's is for the r²SCAN+rVV10 structure, as PBEsol's gap there plus the hybrid's change from it on a coarse mesh. The dielectric-dependent hybrid is PBE0 with its share of exact exchange set to 1 over PBEsol's mean optical permittivity there.", "definitions": "Permittivities are relative and at fixed strain, for one domain with classical ions at 0 K, and have no part from moving walls, hopping defects or carriers. a, b and c are the conventional axes of the ideal rutile structure, as this cell deforms them. Where it shears them, values along a, b and c are along the three perpendicular directions that lie nearest to them. A mean is a third of the trace. A numerical range is for every force constant being 0.1 eV/Å² stiffer or softer, and a permittivity is given as over a value where a direction that carries a dipole is too flat to resolve. The permittivity between two fields is the change in electric displacement over the change in field, each applied to the relaxed cell. An axis's soft mode is the lowest transverse vibration that gives at least a tenth of the ions' permittivity along it, or else the one that gives most. Where several give about a tenth, a slight change in the forces can change which that is. Even with no strain, a film's plane can split equal vibrations, and so their share. A negative frequency is an imaginary one. A polar distortion is one that allows a polarisation which the ions on their ideal sites wouldn't, and may be only a dopant's off-centring. Shifts are from the nearest ideal sites, less the anions' mean shift. Their polarisation has no part from the electrons, and includes that of the atoms that move around a dopant or vacancy, which isn't ferroelectricity. Space groups hold within 0.012 Å, and coordinations are Hoppe's effective ones. A cell's framework is the bonds of the cations on Ti's sites, up to 1.3 times each one's mean length. The cell counts as its phase while it keeps most of the ideal framework's bonds, gains few others, and keeps roughly its shape, so it may be tilted, distorted, or rebuilt around a dopant.", "known_errors": ["Against measurements, where the first method is judged by marks that were set beforehand. In these checks alone, a cell with any polar distortion counts as having a 1/ε of 0, since none of the measured crystals is ferroelectric.", "1/ε of rutile, anatase, SnO₂ and GeO₂ at room temperature, in r²SCAN+rVV10, PBEsol and the LDA: 7 values are off by a mean 27%, 31% and 21%, or with signs −23%, −31% and −19% (mark 20%). That misses.", "1/ε of rutile, titanates and BaZrO₃ under 50 K, in r²SCAN+rVV10, PBEsol and the LDA: 6 values are off by a mean 32%, 49% and 31%, or with signs −27%, −49% and −2.7% (mark 20%). That misses.", "1/ε between undoped oxides or their axes, in r²SCAN+rVV10, PBEsol and the LDA: 20 changes are off by 23%, 24% and 26% of their mean size (mark 50%); the sign is right in 20, 20 and 20 of 20 (mark 80%). That passes. Scored again afterwards, with each polar cell's own permittivity: 20 changes are off by 24%, 26% and 26% of their mean size; the sign is right in 20, 19 and 20 of 20.", "1/ε with doping or alloying, in rutile, perovskites and MgO, where Al in rutile has only a sign, in r²SCAN+rVV10, PBEsol and the LDA: 7 changes are off by 132%, 122% and 136% of their mean size (mark 50%); the sign is right in 8, 5 and 7 of 10 (mark 80%). That misses. Scored again afterwards, with each polar cell's own permittivity: 7 changes are off by 62%, 72% and 63% of their mean size; the sign is right in 8, 6 and 7 of 10.", "Anatase's soft mode under strain, with no measurement on strained rutile, in r²SCAN+rVV10, PBEsol and the LDA: 3 changes are off by 113%, 121% and 62% of their mean size (mark 50%); the sign is right in 3, 3 and 3 of 3 (mark 100%). That misses.", "SrTiO₃'s permittivity between ±1 MV/cm at room temperature, from a fit that is probably extrapolated, and which of two directions in rutile a field lowers more, in r²SCAN+rVV10, PBEsol and the LDA: 1 value is off by 39%, 54% and 17%, or with signs 39%, 54% and 17% (mark 30%); the sign is right in 1, 1 and 1 of 1 (mark 100%). That misses.", "Undoped oxides' soft modes at room temperature, in r²SCAN+rVV10, PBEsol and the LDA: 11 values are off by a mean 17%, 27% and 15%, or with signs −14%, −27% and −9% (mark 15%). That misses.", "Lattice constants from rutile to RuO₂, IrO₂ and SnO₂, in r²SCAN+rVV10, PBEsol and the LDA: 6 changes are off by 10%, 17% and 16% of their mean size (mark 20%); the sign is right in 6, 6 and 6 of 6 (mark 100%). That passes.", "Undoped oxides' lattice constants at room temperature, in r²SCAN+rVV10, PBEsol and the LDA: 12 values are off by a mean 0.2%, 0.3% and 1.2%, or with signs −0.2%, −0.3% and −1.2% (mark 0.5%). That passes.", "Undoped oxides' optical permittivity, which for the first method is PBEsol's on its structure, in r²SCAN+rVV10, PBEsol and the LDA: 7 values are off by a mean 15%, 16% and 15%, or with signs 15%, 16% and 15% (mark 10%). That misses.", "Undoped oxides' gaps, mostly optical ones, in HSE06, the dielectric-dependent hybrid, r²SCAN+rVV10, PBEsol and the LDA: 18 values are off by a mean 8%, 6%, 29%, 42% and 40%, or with signs −2.6%, 3.0%, −29%, −42% and −40% (mark 10%); 11 changes are off by 38%, 20%, 38%, 48% and 43% of their mean size (mark 50%); the sign is right in 10, 11, 10, 9 and 10 of 11 (mark 80%). That passes.", "Undoped rutile TiO₂ is much too soft here. Its permittivity in r²SCAN+rVV10 is about 270 along a and 440 along c, against a measured 90 and 167 at room temperature, and 115 and 251 at 4 K (Samara and Peercy). So it probably turns polar too readily with strain or dopants. In PBEsol even the stress-free crystal distorts, by its vibration at (½, ½, ¼), which the real one doesn't.", "A ferroelectric cell's permittivity is that of one frozen domain. So a dopant or strain that makes it more polar can lower it here, and yet raise it at room temperature, by bringing the Curie point nearer. No such permittivity has a check against measurements.", "A finer k-mesh moved a soft mode's force constant by up to 0.1 eV/Å² in rutile, anatase and SrTiO₃, which is about 3% of a permittivity of 100, and 30% of one of 1,000. Equivalent axes can differ by as much. Four cases were repeated whole on finer meshes, which moved their gaps by under 1%.", "In the first 63 repeats in Quantum ESPRESSO, with other potentials, PBEsol's 1/ε differed by a median 3%. Soft crystals differed more: KTaO₃'s permittivity was about 330 here and 2,500 there, and BaO's 109 and 75.", "A doped cell is one arrangement, and not an average over them. So the arrangement, and the cell's shape, can decide the sign of a change, and of a trend with the share.", "The learned potential slightly favours polar forms. Of the first 135 cells that were searched again from another seed, two ended lower, by 1 and 4 meV per formula unit. "], "static_permittivity_normal_to_the_film": {"r²SCAN+rVV10": 49.9, "PBEsol": 53.7, "LDA": 48.6}, "static_permittivity_along_a_b_c": {"r²SCAN+rVV10": [42.1, 40.3, 67.5], "PBEsol": [43.3, 43.8, 78.0], "LDA": [42.5, 40.4, 78.3]}, "mean_static_permittivity": {"r²SCAN+rVV10": 50.0, "PBEsol": 55.0, "LDA": 53.8}, "principal_static_permittivities": {"r²SCAN+rVV10": [32.4, 49.7, 67.8], "PBEsol": [33.3, 53.1, 78.6], "LDA": [34.2, 48.6, 78.4]}, "optical_permittivity_along_a_b_c": {"PBEsol on the r²SCAN+rVV10 structure": [5.89, 5.74, 7.19], "PBEsol": [5.87, 5.74, 7.17], "LDA": [6.0, 5.85, 7.29]}, "normal to the film": {"static_permittivity's_numerical_range": {"r²SCAN+rVV10": [48.8, 51.0], "PBEsol": [52.4, 55.1], "LDA": [47.6, 49.6]}, "permittivity_between_fields_of_±1_MV_per_cm": {"r²SCAN+rVV10": 50.2, "PBEsol": 54.8, "LDA": 48.5}, "polarisation_gained_in_each_field_uC_per_cm2": {"r²SCAN+rVV10": [4.66, 4.05], "PBEsol": [5.25, 4.29], "LDA": [4.38, 4.02]}, "energy_stored_in_each_field_J_per_cm3": {"r²SCAN+rVV10": [2.39, 1.98], "PBEsol": [2.72, 2.08], "LDA": [2.21, 1.97]}}, "soft_mode_along_a_b_c_per_cm": {"r²SCAN+rVV10": [102, 173, 133], "PBEsol": [169, 155, 127], "LDA": [179, 156, 126]}, "its_share_of_the_ions'_permittivity": {"r²SCAN+rVV10": [0.13, 0.19, 0.14], "PBEsol": [0.26, 0.13, 0.2], "LDA": [0.22, 0.11, 0.2]}, "the_cell's_lowest_and_highest_optical_vibration_per_cm": {"PBEsol": [82, 3385]}, "gap_eV": {"r²SCAN+rVV10": 2.73, "PBEsol": 2.34, "LDA": 2.3, "HSE06": 3.92, "dielectric-dependent hybrid": 3.82}, "dielectric-dependent_hybrid's_share_of_exact_exchange": 0.159, "space_group": {"r²SCAN+rVV10": "P1, whose arrangement is itself polar", "PBEsol": "P1, whose arrangement is itself polar", "LDA": "P1, whose arrangement is itself polar"}, "a_b_c_A": {"r²SCAN+rVV10": [4.797, 4.682, 2.781], "PBEsol": [4.798, 4.691, 2.773], "LDA": [4.766, 4.643, 2.758]}, "angles_deg": {"r²SCAN+rVV10": [89.9, 90.0, 91.8], "PBEsol": [89.9, 90.0, 91.6], "LDA": [89.9, 90.0, 92.0]}, "volume_per_formula_unit_A3": {"r²SCAN+rVV10": 31.21, "PBEsol": 31.2, "LDA": 30.49}, "mean_polar_shift_of_Ti_along_a_b_c_A": {"r²SCAN+rVV10": [0.026, -0.05, -0.032], "PBEsol": [0.023, -0.055, -0.035], "LDA": [0.032, -0.047, -0.032]}, "polarisation_of_the_ions'_shifts_by_formal_charges_uC_per_cm2": {"r²SCAN+rVV10": 13.6, "PBEsol": 13.7, "LDA": 12.7}, "as_a_film": {"normal_along_a_b_c": [0.7, 0.72, 0.0], "electrode's_a_c_A": {"r²SCAN+rVV10": [4.848, 2.781], "PBEsol": [4.846, 2.773], "LDA": [4.814, 2.758]}, "strain_of_a_c_that_sets_the_plane_percent": {"r²SCAN+rVV10": [5.88, -5.5], "PBEsol": [5.64, -5.5], "LDA": [6.06, -5.34]}, "mean_stress_in_the_plane_GPa": {"r²SCAN+rVV10": -6.6, "PBEsol": -6.7, "LDA": -5.1}, "energy_over_the_stress-free_cell_meV_per_formula_unit": {"r²SCAN+rVV10": 165.0, "PBEsol": 147.9, "LDA": 163.2}}, "what_explains_them_in_r²SCAN+rVV10": {"by_element": {"Al": {"mean_bond_A": 1.866, "shortest_bond_A": 1.833, "coordination": 5.2, "largest_shift_A": 0.18, "mean_PBEsol_born_charge_along_a_b_c_e": [3.36, 3.38, 3.86]}, "Ti": {"mean_bond_A": 1.918, "shortest_bond_A": 1.816, "coordination": 5.3, "largest_shift_A": 0.27, "mean_PBEsol_born_charge_along_a_b_c_e": [5.31, 5.07, 6.84]}, "O": {"largest_shift_A": 0.19, "mean_PBEsol_born_charge_along_a_b_c_e": [-2.58, -2.47, -3.26]}, "H": {"mean_bond_A": 0.975, "shortest_bond_A": 0.975, "coordination": 1.0, "largest_shift_A": 0.18, "mean_PBEsol_born_charge_along_a_b_c_e": [0.71, 0.67, 0.47]}}, "framework's_bonds": {"ideal": 48, "lost": 0, "new": 0}, "valence_edge": {"over_the_mean_potential_at_the_oxygen_cores_eV": 122.49, "elements'_shares": {"O": 0.94, "Ti": 0.06}}, "conduction_edge": {"over_the_mean_potential_at_the_oxygen_cores_eV": 125.22, "elements'_shares": {"Ti": 0.91, "O": 0.08}}}, "changes": {"from": "rutile TiO₂ with 1 Al for Ti and 1 interstitial H in 8 formula units, in the lowest arrangement found, as a (110) film at 0% biaxial strain", "1000 over the static permittivity normal to the film": {"r²SCAN+rVV10": 9.1, "PBEsol": 8.2, "LDA": 14.1, "methods_agree_on_the_sign": "yes"}, "1000 over the mean static permittivity": {"r²SCAN+rVV10": 9.7, "PBEsol": 9.9, "LDA": 10.2, "methods_agree_on_the_sign": "yes"}, "the permittivity between fields of ±1 MV/cm normal to the film": {"r²SCAN+rVV10": -86.8, "PBEsol": -96.2, "LDA": -68.5, "methods_agree_on_the_sign": "yes"}, "the gap, in eV": {"r²SCAN+rVV10": 0.22, "PBEsol": 0.19, "LDA": 0.15, "HSE06": 0.2, "dielectric-dependent hybrid": 0.33, "methods_agree_on_the_sign": "yes"}}, "r²SCAN+rVV10_structure": {"cell_A": [[4.717, 4.609, 0.001], [4.877, -4.753, -0.005], [-4.798, 0.065, -5.56]], "fractional_positions": {"Al": "0.3727 0.8942 0.7423", "Ti": "0.1230 0.5976 0.2650; 0.8807 0.4065 0.7617; 0.2413 0.2297 0.5008; 0.6248 0.1666 0.2607; 0.0374 0.9980 0.9990; 0.7396 0.7733 0.5017; 0.4862 0.5076 0.9937", "O": "0.3882 0.1753 0.7534; 0.3661 0.5583 0.7465; 0.0586 0.7614 0.5063; 0.4446 0.7456 0.5030; 0.1153 0.3131 0.2483; 0.1327 0.9291 0.2432; 0.1960 0.4900 0.0033; 0.8685 0.0713 0.7548; 0.8854 0.6795 0.7496; 0.5544 0.2573 0.4981; 0.9441 0.2392 0.4985; 0.6369 0.4299 0.2519; 0.3122 0.0034 0.9886; 0.6915 0.9649 0.9874; 0.6158 0.8178 0.2466; 0.8044 0.5155 0.0024", "H": "0.7077 0.8249 0.9932"}}, "run_times": ["a search with the learned potential PET-MAD, 3 runs (12 to 25 atoms): 35 to 149 s each on 16 vCPUs (AMD EPYC).", "a search with the learned potential PET-MAD (25 atoms): 141 s on 32 vCPUs (AMD EPYC).", "PBEsol relaxation in VASP, 11 runs (12 to 25 atoms): 153 to 385 s each on 16 vCPUs (AMD EPYC, Intel Xeon).", "PBEsol forces on displaced atoms in VASP, 24 runs (25 atoms): 615 to 1,183 s each on 16 vCPUs (AMD EPYC, Intel Xeon).", "r²SCAN+rVV10 relaxation in VASP, 3 runs (12 to 25 atoms): 631 to 1,135 s each on 16 vCPUs (AMD EPYC, Intel Xeon).", "PBEsol permittivity and Born charges by perturbation theory in VASP, 3 runs (25 atoms): 815 to 1,030 s each on 16 vCPUs (AMD EPYC).", "r²SCAN+rVV10 forces on displaced atoms in VASP, 15 runs (25 atoms): 621 to 1,131 s each on 16 vCPUs (AMD EPYC, Intel Xeon).", "r²SCAN+rVV10 relaxation under constant forces in VASP, 2 runs (25 atoms): 1,071 to 1,435 s each on 16 vCPUs (AMD EPYC).", "r²SCAN+rVV10 levels on a fine mesh in VASP (25 atoms): 618 s on 16 vCPUs (AMD EPYC).", "PBEsol relaxation under constant forces in VASP, 2 runs (25 atoms): 277 to 355 s each on 16 vCPUs (AMD EPYC).", "PBEsol levels on a fine mesh in VASP, 3 runs (25 atoms): 139 to 235 s each on 16 vCPUs (AMD EPYC, Intel Xeon).", "LDA relaxation in VASP, 3 runs (12 to 25 atoms): 225 to 602 s each on 16 vCPUs (AMD EPYC, Intel Xeon).", "LDA forces on displaced atoms in VASP, 7 runs (25 atoms): 385 to 722 s each on 16 vCPUs (AMD EPYC, Intel Xeon).", "LDA permittivity and Born charges by perturbation theory in VASP (25 atoms): 869 s on 16 vCPUs (AMD EPYC).", "LDA relaxation under constant forces in VASP, 2 runs (25 atoms): 260 to 321 s each on 16 vCPUs (AMD EPYC).", "LDA levels on a fine mesh in VASP (25 atoms): 279 s on 16 vCPUs (AMD EPYC).", "HSE06 single point in VASP, 2 runs (25 atoms): 419 to 491 s each on 32 vCPUs (Intel Xeon).", "dielectric-dependent hybrid single point in VASP (25 atoms): 559 s on 32 vCPUs (AMD EPYC)."]}